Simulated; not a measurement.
{"formula": "Ru9Zn7Sb8", "space_group": "Fm-3m", "property": "Mössbauer parameters", "of": {"nucleus": "121Sb"}, "method": {"name": "r²SCAN", "program": "dft", "known_error": "In our tests its isomer shifts missed 16 measured ones by 0.5 mm/s on average, and its quadrupole couplings missed 83 measured ones of various elements, three of them Sb's, by 10% in the median."}, "notes": ["The parameters are for atoms at rest. Velocities are for the γ ray of 37.13 keV. The coupling is eQVzz, for the ground level's tabulated quadrupole moment Q of −543 mb (Stone, IAEA, INDC(NDS)-0833, 2021). A site's number counts its element's sites in the structure's order.", "The isomer shift is against InSb, from the density at the nucleus by a straight line that is fitted to the measured shifts of 16 sites. In our tests that line put InSb itself at +0.47 mm/s, and not at zero. How well it ranks similar crystals hasn't been tested.", "Spin–orbit coupling is left out, which can move the gradients at and beside Sb. In our tests it moved some heavy elements' by next to nothing, and Bi's in Bi₂Se₃ by over half."], "structure": {"cell": {"a": 11.904}, "sites": [["Ru", "4a", 0, 0, 0], ["Ru", "32f", 0.3765, 0.3765, 0.3765], ["Zn", "4b", 0.5, 0.5, 0.5], ["Zn", "24d", 0, 0.25, 0.25], ["Sb", "8c", 0.25, 0.25, 0.25], ["Sb", "24e", 0.2263, 0, 0]], "relaxed_in": "r²SCAN", "starting_structure": "a measured one from the Crystallography Open Database"}, "values": {"sites": {"Sb1": {"isomer_shift_mm_per_s": 2.27, "quadrupole_coupling_mm_per_s": 0}, "Sb2": {"isomer_shift_mm_per_s": 1.36, "quadrupole_coupling_mm_per_s": 6.63, "Vzz_1e21_V_per_m2": -15.1, "asymmetry": 0, "Vzz_axis": "along ⟨100⟩ (towards a neighbouring Ru)"}}, "mean_isomer_shift_mm_per_s": 1.59}, "ground_state": {"method": "r²SCAN", "program": "dft", "energy_above_hull_meV_per_atom": 0, "magnetic_order": "none"}, "notes_on_the_results": {"notes": ["By Löwdin's projections, Sb1's valence shell holds 1.57 s and 3.46 p electrons; Sb2's valence shell holds 1.62 s and 3.53 p electrons, of which the p orbital along the axis of Vzz holds 1.21 electrons, and the two across it 1.16 each on average. These counts move charge from anions to cations, so they compare only between sites with like neighbours, and to about 0.03 electron. In our tests an imbalance of under 0.2 electron followed the gradient poorly. In a few test crystals an s electron was worth about −19 mm/s of shift, and a p electron +1."]}, "run_times": {"this_property": ["r²SCAN single point with electric field gradients (24 atoms, 8×8×8 k-mesh): 19 s on 16 vCPUs (AMD EPYC).", "r²SCAN single point with electric field gradients (24 atoms, 6×6×6 k-mesh): 28 s on 4 vCPUs (AMD EPYC).", "r²SCAN single point (24 atoms, 6×6×6 k-mesh): 54 s on 4 vCPUs (AMD EPYC).", "Together these used 11 vCPU-minutes."]}}